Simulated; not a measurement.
{"property": "adsorption energy beyond DFT", "adsorbate": "SiMe3(NMe2)", "adsorbate_name": "(dimethylamino)trimethylsilane", "adsorbate_formula": "C5H15NSi", "surface": "α-quartz SiO₂(0001) with 9.7 geminal silanols per nm²", "series": ["Adsorption of trimethylsilyl compounds, Me3SiX, on α-quartz SiO₂(0001) with 9.7 geminal silanols per nm², changing the group X", "Adsorption of SiMe3(NMe2) on hydroxylated SiO₂, changing its form and face", "Adsorption of SiMe3(NMe2) on α-quartz SiO₂(0001), changing how the surface is ended"], "definition": "The energy of the slab with one adsorbate, less those of the relaxed clean slab and the free adsorbate, so that a negative one means binding. It has no zero-point, thermal or spin–orbit term.", "slab": "The slab was cut from the bulk crystal, with five planes of Si. Its lowest layers are held at the bulk's places, and their cut bonds are capped with OH. Its top was annealed with the learned potential PET-MAD-S 1.6, and r²SCAN+rVV10 then chose among several forms. Its cell has 35 Si, 84 O and 28 H, and one adsorbate on one side, which is 0.70 per nm².", "structures": "A value beyond DFT is from single points in our DFT code on r²SCAN+rVV10's lattice and structures, and not at its own minimum. The structure with the adsorbate is the lowest found in which it stays whole, from poses that learned potentials proposed. No atom of it is within bonding distance of the surface. It accepts 1 hydrogen bond.", "methods": {"RPA": "Exact exchange and the RPA's correlation on PBEsol's orbitals, with PAW, cutoffs of 570 eV for the orbitals and 200 eV for the response, and our DFT code's own corrections for that cutoff and for the mesh. It takes the whole slab, without spin, in a cell 26 Å high, with the Γ point, and the free adsorbate in a box. rSE adds renormalised single excitations.", "CCSD(T)-corrected": "The slab's value in RPA+rSE, plus CCSD(T)'s less RPA+rSE's on the slab's atoms that lie round the adsorbate, which are cut alike from the clean slab. With H on their 10 cut bonds they make a cluster of 4 separate pieces, H8O6Si3, H4O2Si, H4OSi and H2O. CCSD(T) is MP2, extrapolated from triple- and quadruple-zeta sets with half of the counterpoise correction, plus its difference from MP2 in the smaller set, with frozen cores, frozen natural orbitals and a tolerance of 1 meV. The sets are correlation-consistent, with diffuse functions on N and O. The cluster's RPA is extrapolated like its MP2, and its functionals take the larger set.", "the functionals": "Plane-wave PAW DFT in our DFT code, with a dipole correction and Gaussian smearing of 0.01 eV, extrapolated to none. r²SCAN+rVV10 relaxed the slabs at a cutoff of 570 eV with the Γ point. rev-vdW-DF2, RPBE-D3, HSE06-D3 and ωB97M-V are self-consistent single points on those structures, at 510 eV (570 for ωB97M-V). D3 is the dftd3 library's, with zero damping for RPBE and Becke–Johnson damping for HSE06. VASP 6.6.1 repeated the main single points at 600 eV, from two starts of the spins and with a free moment. The free adsorbate is in a box, at Γ, relaxed from a conformer that the learned potential OrbMol chose. Our DFT code's cutoffs are the middle of a smooth edge, and its single points have its search for lower electronic states. The slab's runs have no spin, and that with the adsorbate was tested for a magnetic state."}, "known_errors": {"beyond DFT": "This sort of face and adsorbate is unchecked against measurements. Against 14 measured energies of small molecules on hydroxylated silica, CCSD(T)-corrected erred by 0.43 eV (79%) on average, nearly all by binding too strongly, which missed our marks; r²SCAN+rVV10 erred by 0.51 eV (95%) in the same cases. All but one set a powder against the best site of one patch of glass, which is a hollow or a strained Si. In tests of convergence alone, a finer mesh or a higher response cutoff moved the RPA by 0.01 eV (1%) on average. A larger cluster moved the corrected value by 0.01 eV (1%). It also keeps the difference between RPA+rSE in plane waves and in Gaussians, which was 0.02 eV (2%) on average and 0.09 eV at most.", "the functionals": "Against 14 measured energies of small molecules on hydroxylated silica, r²SCAN+rVV10 failed our check. It missed them by 0.51 eV on average (95% of their mean), mostly binding too strongly, and changes between like cases by 0.30 eV (326%). The other methods' errors in the energies were 83% in rev-vdW-DF2, 78% in RPBE-D3, 101% in HSE06-D3 and 93% in ωB97M-V. All but one of those cases set a powder against the best site of a small patch of glass, which has deep hollows and strained Si. They leave out additions across a Si–O bond, by a rule made after the first results. On quartz, the one crystal, r²SCAN+rVV10's error was 5%. None of those adsorbates had Si. In 76 adsorptions of molecules on silicon and, less often, its oxide and nitride, mostly weak ones, the mean differences from our values corrected to CCSD(T) were 8% (0.05 eV) for r²SCAN+rVV10, 10% for rev-vdW-DF2, 12% for ωB97M-V, 15% for RPBE-D3 and 17% for HSE06-D3. In 70 random cases, two searches that were at least as thorough as this one differed by over 0.05 eV in five (by up to 1.2 eV, or about 50%), and in a sixth only one of them found a minimum with the molecule whole. So a lower structure is missed in a few per cent or more. In 25 cases, 1.3 to 2 times the area moved the energy by 0.02 eV on average (1%), and 0.19 at most. In 27 cases on nine crystalline faces, a slab half as thick again moved it by 0.01 eV on average (1%) and 0.08 at most, but on rutile TiO₂(110) the thickness moved it by up to 0.3 eV (12%)."}, "adsorption_energy_eV": {"CCSD(T)-corrected": -0.66, "RPA+rSE": -0.71, "RPA": -0.55, "r²SCAN+rVV10": -0.81, "rev-vdW-DF2": -0.76, "RPBE-D3": -0.73, "HSE06-D3": -0.8, "ωB97M-V": -0.72}, "agreement": "All the methods agree on the sign.", "by_how_much_each_binds_more_than_that_CCSD(T)_value_percent": {"RPA+rSE": 8, "RPA": -17, "r²SCAN+rVV10": 23, "rev-vdW-DF2": 15, "RPBE-D3": 11, "HSE06-D3": 21, "ωB97M-V": 9}, "parts_of_RPA+rSE_eV": {"without_correlation": 0.66, "RPA_correlation": -1.21, "single_excitations": -0.16}, "the_cluster": {"adsorption_energy_on_it_alone_eV": {"r²SCAN+rVV10": -0.5, "ωB97M-V": -0.37, "Hartree–Fock": 0.51, "MP2": -0.39, "RPA": -0.25, "RPA+rSE": -0.4, "CCSD(T)": -0.34}, "the_slab's_CCSD(T)_value_with_r²SCAN+rVV10_in_place_of_RPA+rSE_eV": -0.66, "whole_counterpoise_correction_of_extrapolated_MP2_eV": 0.016, "largest_T1_diagnostic": 0.012, "structure": {"about": "In Å, with z along the outward normal. The cluster's last 10 H are its caps.", "adsorbate": ["Si 0.00 0.00 0.00", "C 1.53 1.07 0.06", "H 2.02 1.11 -0.91", "H 1.24 2.09 0.32", "H 2.25 0.73 0.81", "C -1.30 0.76 -1.09", "H -2.24 0.21 -1.09", "H -0.95 0.82 -2.13", "H -1.51 1.78 -0.76", "C -0.67 -0.31 1.72", "H -1.57 -0.92 1.69", "H -0.93 0.64 2.20", "H 0.06 -0.81 2.35", "C 1.70 -2.17 -0.22", "N 0.48 -1.55 -0.75", "C -0.59 -2.55 -0.87", "H 2.52 -1.45 -0.24", "H 1.98 -3.02 -0.84", "H 1.57 -2.52 0.81", "H -1.49 -2.09 -1.28", "H -0.83 -3.01 0.10", "H -0.28 -3.34 -1.56"], "cluster": ["Si -1.23 1.40 -6.02", "O -0.15 2.48 -5.50", "O -1.70 0.55 -4.72", "Si 1.75 -1.86 -4.20", "Si 0.78 2.87 -4.23", "Si -2.00 -5.09 -4.24", "Si -3.00 -0.29 -4.25", "O 1.03 -0.88 -3.16", "O -0.14 3.77 -3.22", "O 4.40 2.19 -3.27", "O -2.97 -4.24 -3.23", "O -3.90 0.71 -3.30", "H 0.79 -1.17 -2.16", "H -1.10 3.58 -3.24", "H 3.44 2.01 -3.31", "H -3.92 -4.46 -3.27", "H -4.85 0.51 -3.29", "O 1.55 1.65 -3.50", "O -2.45 -1.57 -3.45", "O 2.43 -3.15 -3.48", "H 1.23 0.72 -3.37", "H -2.82 -2.47 -3.42", "H 2.03 -4.04 -3.39", "H -0.58 0.56 -7.06", "H -2.41 2.05 -6.63", "H 0.84 -2.18 -5.33", "H 2.93 -1.15 -4.77", "H 1.90 3.72 -4.70", "H -2.82 -5.42 -5.44", "H -0.87 -4.23 -4.66", "H -1.31 -6.23 -3.59", "H -3.81 -0.58 -5.46", "H 4.95 1.67 -3.85"]}}, "run_times": ["r²SCAN+rVV10 and ωB97M-V on capped clusters or the free adsorbate, in a quadruple-zeta basis, in our DFT code (55 atoms): 10 s on one H200.", "r²SCAN+rVV10 and ωB97M-V on capped clusters or the free adsorbate, in a quadruple-zeta basis, in our DFT code (22 atoms): 6 s on one H100.", "MP2 on capped clusters or the adsorbate, in triple- and quadruple-zeta bases, in our DFT code (55 atoms): 133 s on one H200.", "MP2 on capped clusters or the adsorbate, in triple- and quadruple-zeta bases, in our DFT code (22 atoms): 7 s on one H100.", "the RPA on PBEsol's orbitals, for capped clusters or the adsorbate, in triple- and quadruple-zeta bases, in our DFT code, 2 runs (22 to 55 atoms): 8 to 125 s each on one H100.", "CCSD(T) on capped clusters or the free adsorbate, in a triple-zeta basis, in our DFT code, 2 runs (22 to 55 atoms): 9 to 39 s each on one H200.", "the RPA on PBEsol's orbitals, in our DFT code (169 atoms): 101 s on one H100.", "the RPA on PBEsol's orbitals, in our DFT code (147 atoms): 85 s on one H200.", "the RPA on PBEsol's orbitals, for the free adsorbate, in our DFT code (22 atoms): 42 s on one H200."]}